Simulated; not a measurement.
{"formula": "Sr4Ca3MnO8", "space_group": "R-3m", "property": "orbital make-up of the electronic states", "method": {"name": "r²SCAN+U (U = 1.7 eV on Mn), with Löwdin's projections of the states", "program": "our DFT code", "known_error": "In our tests on eleven compounds of Cr to Ni, VASP's U, which acts on other orbitals than our DFT code's, gave the d states 1 to 9 points more of the valence edge, in one made the lowest empty state another band's, and moved the d states' centre up by up to 0.4 eV and the anion's p down by up to 0.6 in the five where those were compared, while another choice of orbitals often changes a share by 10 to 60% of itself."}, "notes": ["Our DFT code projects the states on free atoms' orbitals, made orthogonal by Löwdin's method, and our own script averages over energy, so counts and shares are approximate.", "A shell's centre is the mean energy of the middle 80% of its filled states, over all its element's atoms, and its marks are the means around their 10% and 90% points. Its count includes its share of the bonds, so a formally empty shell has one too.", "What a shell has below the lowest energy that is counted, as in the 2s bands of N, O and F, is left out, so its count can be short.", "Energies are from the valence-band top, and states are counted down to −12 eV. A shell may have gaps between its marks, so its centre is a mean and needn't be a level. Weight in a distant band can pull a mark far out, and the centre too.", "The U lowers the filled states of the shell that it acts on and raises the empty ones, so these figures depend on its size.", "The shares of the highest filled and the lowest empty state are means over any states that are degenerate with them. Those within 0.3 eV can differ, since a flatter band nearby can outweigh that state.", "The rest of the states lies in shells that aren't named, such as most elements' outer s, or in no orbital, as between the atoms. Most metals' empty p shells aren't projected on, so their neighbours' counts and shares take in part of that weight.", "The empty d shells of Sr and Ca are projected on for the shares, and not for the counts.", "The d shells of Sr and Ca are wide enough to take in part of the neighbours' states, so their weight in the filled states can be too high.", "The remaining notes are on the crystal's structure and ground state.", "In our tests on oxides of divalent Mn or Ni, the gap in r²SCAN with a U was mostly too narrow, by up to 1.8 eV.", "r²SCAN+U can choose the wrong magnetic order, or give one to a crystal that really has none."], "caution": "The crystal's structure or ground state is in some doubt; see the notes after the results.", "values": {"filled_shells": {"Mn 3d": {"electrons_per_atom": 5.2, "centre_eV": -2.72, "lower_mark_eV": -3.5, "upper_mark_eV": -0.6}, "O 2p": {"electrons_per_atom": 5.4, "centre_eV": -1.8, "lower_mark_eV": -2.9, "upper_mark_eV": -1.1}}, "shares_within_0.3_eV_of_the_valence_band_top_percent": {"O 2p": 62, "Mn 3d": 31, "Sr 4d": 3, "Ca 3d": 1, "the rest": 4}, "shares_within_0.3_eV_of_the_conduction_band_bottom_percent": {"Sr 4d": 55, "Ca 3d": 28, "Mn 3d": 12, "O 2p": 3, "the rest": 1}, "shares_of_the_highest_filled_state_percent": {"O 2p": 66, "Mn 3d": 29, "Sr 4d": 1, "Ca 3d": 1, "the rest": 3}, "shares_of_the_lowest_empty_state_percent": {"Sr 4d": 57, "Ca 3d": 30, "Mn 3d": 10, "O 2p": 2, "the rest": 1}}, "structure": {"cell": {"a": 6.975, "c": 17.125}, "sites": [["Sr", "3a", 0, 0, 0], ["Sr", "9e", 0.5, 0, 0], ["Ca", "9d", 0.5, 0, 0.5], ["Mn", "3b", 0, 0, 0.5], ["O", "6c", 0, 0, 0.2449], ["O", "18h", 0.1648, 0.8352, 0.5774]], "relaxed_in": "r²SCAN+U (U = 1.7 eV on Mn)", "starting_structure": "a calculated one from the Alexandria database"}, "ground_state": {"method": "r²SCAN+U", "program": "our DFT code", "energy_above_hull_meV_per_atom": 62, "magnetic_order": "antiferromagnetic", "kind_of_order_is_decided_in_this_method": false}, "notes_on_the_results": {"notes": ["The remaining notes are on the crystal's structure and ground state.", "The magnetic order is undecided, since the lowest states are too close to rank with confidence.", "The gap depends on the order: in r²SCAN+U and on the same k-points, another state, with a net moment of 5.0 μB per formula unit, has a gap that is 0.13 eV narrower."]}, "run_times": {"this_property": ["Our DFT code, r²SCAN+U single point with density of states, 2 runs (32 atoms, 48 k-points, 384-point k-mesh for the density of states, spin-polarised): 4.2 to 12 min each on 16 vCPUs (AMD EPYC).", "Of these, the runs added for the analysis of the shells (methods run: r²SCAN+U) used 67 vCPU-minutes.", "Of these, the runs added for the analysis of the band edges (methods run: r²SCAN+U) used 3.2 vCPU-hours.", "A calculation may also rest on runs that weren't added for it."]}}